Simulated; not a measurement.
{"formula": "LaGaPo2", "space_group": "R-3m", "property": "refractive index and optical absorption", "method": {"name": "r²SCAN+rVV10 by independent particles, moved to HSE06's gap, without excitons, local fields, phonons or spin–orbit coupling", "program": "dft", "known_error": "In our tests on 54 crystals with direct gaps over 1.2 eV, it missed the refractive index measured below the gap by 3% on average, while Abbe numbers were about a quarter too high, and absorption near the edge was often only half the measured."}, "notes": ["If p, d or f levels of Po form a band edge, spin–orbit coupling mixes them, which can brighten a weak or forbidden transition, though not one that parity forbids. r²SCAN+rVV10 misplaces the f levels of La, so the transitions from or to them are unreliable.", "The onsets share the error of HSE06's gap. We have no test against measurement on compounds of Po or At, and in our tests on 56 of Tl, Pb or Bi, HSE06 without spin–orbit coupling missed the measured gap by 0.5 eV on average, and was usually too wide.", "Coordinates of k are in the reciprocal axes of the conventional cell.", "The remaining notes are on the crystal's structure and ground state.", "Nearly all the compounds of Po from which the hull is built are copies of like elements' compounds, so a missing competing phase is likelier than usual.", "Without spin–orbit coupling, the gap in r²SCAN+rVV10 of a compound of Pb, Bi or Po can be far wider than the real one, as it is in PbTe and Bi₂Te₃.", "With spin–orbit coupling a gap in r²SCAN+rVV10 is usually too narrow, so it needn't be nearer the real one than the gap without."], "caution": "Some of these results are doubtful; see the notes after them.", "values": {"refractive_index_at_long_wavelengths": 3.49, "electronic_permittivity": 12.2, "refractive_index_at_589_nm": 4.65, "refractive_index_at_589_nm_by_polarisation": {"across c": 4.73, "along c": 4.5}, "birefringence_at_long_wavelengths": 0.037, "birefringence_at_589_nm": 0.222, "abbe_number": null, "onset_of_direct_absorption_at_1_per_μm_eV": 1.68, "onset_above_band_gap_eV": 0.97, "onset_of_direct_absorption_at_10_per_μm_eV": 2.16, "direct_absorption_at_589_nm_per_μm": 8.9, "efficiency_of_an_ideal_solar_cell_0.5_μm_thick_by_direct_absorption_percent": 9.1}, "structure": {"cell": {"a": 4.623, "c": 23.209}, "sites": [["Ga", "3a", 0, 0, 0], ["La", "3b", 0, 0, 0.5], ["Po", "6c", 0, 0, 0.2507]], "relaxed_in": "r²SCAN+rVV10", "starting_structure": "a guess, made by putting other elements into a structure that a learned potential had relaxed, and scaling its cell"}, "ground_state": {"method": "r²SCAN+rVV10", "program": "dft", "energy_above_hull_meV_per_atom": 136, "magnetic_order": "none"}, "notes_on_the_results": {"notes": ["Every transition is moved up by 0.05 eV, which makes the least direct gap 1.41 eV, as in HSE06. The band gap in HSE06 is 0.72 eV, and without phonons nothing is absorbed between the two.", "The transition across r²SCAN+rVV10's least direct gap, at the zone-boundary point k = (0, 0, 1.5), is weak: its Kane energy 2|p|²/m is 0.47 eV, as a mean over polarisations (0.00 across c and 1.4 along c). The first transition at that point whose mean Kane energy is 1 eV or more lies 0.27 eV higher.", "The polarisations' onsets lie close together: their spread, from where one reaches 1 per μm to where all do, is 0.02 eV.", "Up to 8 eV, the mean ε₂, smoothed by 0.1 eV, has peaks of 23 at 3.1 eV and 2.6 at 7.6 eV.", "Light of 589 nm lies above the direct gap, so the index there is the real part of a complex one, which we haven't tested and which can change fast with the wavelength. The mean index rises by 0.6733 from 656 to 486 nm, for an Abbe number of 5.4, which doesn't count, since the crystal absorbs at or near those wavelengths.", "Sunlight (AM1.5G) offers 59.8 mA/cm² above the band gap of 0.72 eV, of which a film 500 nm thick on a mirror, with no reflection at its front, absorbs 23.8 by direct transitions. With only the radiative loss of a perfect absorber with that gap, a film's efficiency would be 9.1%. With so indirect a gap a real film also absorbs with a phonon's help, as silicon does, and could be far more efficient.", "Spin–orbit coupling, which is left out, narrows the least direct gap by 0.39 eV, and may move the onsets by as much. The absorption at 589 nm could then be much stronger. A solar cell's efficiency could be far from this one.", "The remaining notes are on the crystal's structure and ground state.", "The crystal's strongest bonds, judged by their lengths, formed layers before its relaxation, and now form a three-dimensional network.", "Another structure of this formula, one built by analogy with a form of LaGaTe₂, in space group P2_1/m, lies 114 meV per atom below the crystal."]}, "run_times": {"this_property": ["HSE06 single point with band energies (4 atoms, 108 k-points, bands at 2 k-points): 37 s on 16 vCPUs (Intel Xeon).", "r²SCAN+rVV10 single point with independent-particle optics, 2 runs (4 atoms, 256 k-points): 30 s (1 k-point for the optics, 20 empty bands) and 13 min (37 empty bands, k·p interpolation between the k-points) on 4 vCPUs (Intel Xeon).", "Together these used 64 vCPU-minutes."]}}